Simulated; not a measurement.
{"material": "amorphous SiO₂/largely crystalline HfO₂ with an oxide layer of 50% In and 50% Nd", "family": "dipole layers between amorphous silica and largely crystalline hafnia", "design": {"dopant": "Nd", "codopant": "In", "share": 50}, "added_cations_1e14_per_cm2": {"In": 3.63, "Nd": 3.63}, "method": "Learned potentials made this structure. NEP89 quenched the two films, and PET-MAD relaxed them, and then, with every mass set to 25 u, melted the middle of the stack at 5000 K, held it at 3200 K for 4.5 ps, cooled it to 1400 K in 9 ps and then to 100 K, and relaxed it. r²SCAN in our DFT code at 500 eV (PAW, Γ point, dipole correction) then relaxed it for up to 12 steps, towards 0.12 eV/Å. Atoms tagged 0 stayed where the potentials put them, and those tagged 2 moved as one body. The undoped stacks' and crystalline oxides' values were calculated beforehand in our DFT code, with the same PAW files. A threshold shift is the vacuum step of a blank, which is the same stack with a layer of HfO₂, less this stack's. The learned potential is poor for open 4f shells, so it melted La in place of Nd, and only the DFT relaxation tells the two apart. There Nd is trivalent, with its 4f electrons held in the core, so their levels are left out of the gap.", "check_against_measurements": "This method missed its check: for six elements, differences between mean shifts were 0.32 V off, where 0.25 was allowed and predicting no change gives 0.44. That supports a large change's direction, and not its size. The other quantities are unchecked. No measured shift was compared for In. No measured shift was compared for Nd.", "limits": "There is no silicon channel, gate metal or fixed charge, and the layer was put at the interface by hand. The potentials have no explicit long-range electrostatics. PET-MAD's energies favour large dipoles more than r²SCAN's do, so it probably exaggerates differences between layers. The slab's free faces can set its gap. The melt's height is fixed by an assumed volume for each oxide, which the added thickness mostly repeats.", "note": "This is one small glass. Its step scatters from glass to glass by 0.6 to 1.2 V, depending on the layer, so only the mean of many is a prediction. A state's shares are as our DFT code divides it among the atoms, and another division would give other shares.", "caution": "Some of these results are doubtful; see the notes after them.", "zero_of_the_shifts": "The blank only adds HfO₂ to HfO₂, which should shift nothing, yet its vacuum step lies 0.26 ± 0.05 V from that of the stack with no layer, for an unknown cause. So the zero of these shifts is unsure by about that much, and those from the blank were mostly more negative than the measured ones.", "threshold_shift_of_all_cells_V": {"mean": -0.443, "standard_error": 0.072, "cells": 127, "mean_from_the_stack_with_no_layer": -0.181}, "r2SCAN": {"vacuum_step_hafnia_less_silica_eV": -0.713, "slab_gap_eV": 2.659, "highest_filled_state_shares": {"O": 0.94, "Si": 0.0, "Hf": 0.03, "Nd": 0.03, "In": 0.0}, "lowest_empty_state_shares": {"O": 0.57, "Si": 0.08, "Hf": 0.03, "Nd": 0.01, "In": 0.31}, "threshold_shift_V": -1.193, "largest_force_left_eV_per_angstrom": 0.084, "dopants": {"In": {"effective_coordination_number": 4.38, "oxygen_bond_angstrom": 2.105, "share_of_its_oxygens_on_Si": 0.4, "share_of_its_oxygens_on_Hf": 0.53}, "Nd": {"effective_coordination_number": 6.36, "oxygen_bond_angstrom": 2.44, "share_of_its_oxygens_on_Si": 0.38, "share_of_its_oxygens_on_Hf": 0.71}}, "Si_O_Si_bridges": 41, "oxygens_on_one_Si": 14, "O_O_bonds": 0}, "structure_from_the_learned_potentials": {"cell_angstrom": [10.5, 10.5, 29.0], "elements": "O O O O O Si O Si O O O O Si O Si O Si O Si O O O O Si O Si Si Si O Si O O O Si O Si Si O Si Si O O Si O O Si O Si O O O O O O O Si Si O O O O Si O O O O O O Si O O Si O Hf O O O O Hf Hf O O Hf O O Hf O O Hf O Hf O O O O O Hf O Hf O O O O O O O Hf O O O Hf Hf Hf O O Hf O Hf Hf O O O Hf Hf Hf O O O O O O Hf Hf Hf O O Hf O O O O O O Hf O Nd Nd O O O O O O In O Nd Nd O O O O In In In", "tags": "00010111010101100110000000010110111000000010110111001100010111111011110112222121121122112121222212112222122121122112121222111122211211121111121211111111111111111111", "positions_angstrom": [[1.98, 3.914, 7.784], [7.871, 2.614, 7.902], [5.545, 5.747, 6.406], [4.69, 7.562, 9.781], [4.013, 0.08, 5.826], [3.857, 1.107, 11.42], [2.919, 3.891, 10.065], [4.954, 7.273, 13.909], [9.98, 6.447, 5.024], [0.543, 1.495, 14.767], [4.756, 4.007, 8.174], [2.509, 1.696, 12.235], [0.583, 4.335, 8.514], [6.762, 9.414, 9.96], [4.404, 6.577, 11.025], [0.914, 9.46, 8.764], [7.845, 2.907, 6.287], [2.4, 0.651, 16.525], [1.943, 0.176, 9.373], [8.814, 4.104, 5.766], [8.344, 1.584, 5.452], [6.611, 7.559, 8.083], [1.002, 4.284, 5.371], [5.262, 9.753, 6.442], [1.362, 9.98, 6.25], [8.335, 0.04, 5.974], [10.143, 5.045, 5.865], [1.075, 2.182, 11.591], [5.351, 8.254, 5.819], [3.924, 8.131, 16.475], [6.404, 7.86, 14.381], [2.798, 0.661, 8.078], [1.163, 3.819, 11.815], [7.868, 10.3, 10.814], [4.451, 5.774, 14.047], [9.176, 7.733, 5.663], [5.084, 4.227, 6.604], [10.095, 8.07, 6.96], [2.203, 3.553, 6.196], [0.196, 9.522, 7.315], [6.27, 3.27, 6.036], [4.989, 9.603, 8.029], [2.041, 10.154, 17.72], [9.394, 0.018, 7.229], [8.687, 0.867, 9.813], [4.461, 3.73, 9.75], [2.123, 1.965, 5.891], [1.922, 4.876, 10.846], [1.097, 1.343, 10.174], [5.011, 9.126, 17.111], [6.756, 10.362, 6.313], [8.835, 9.25, 5.045], [2.847, 6.137, 11.29], [5.18, 5.015, 10.678], [10.26, 2.956, 8.687], [2.582, 0.539, 6.479], [6.294, 7.138, 6.536], [8.7, 9.202, 11.69], [7.734, 7.048, 5.855], [4.904, 7.465, 12.272], [7.058, 0.774, 11.791], [9.722, 1.936, 13.957], [8.183, 3.463, 10.351], [3.761, 2.676, 15.616], [4.614, 0.531, 12.708], [10.331, 5.324, 7.467], [4.718, 2.278, 10.521], [0.799, 5.308, 9.789], [8.757, 2.42, 9.25], [3.909, 8.251, 14.815], [3.7, 4.014, 5.788], [5.768, 8.575, 9.029], [6.981, 7.324, 18.146], [1.903, 7.345, 22.448], [5.401, 0.662, 23.976], [0.153, 0.975, 22.149], [5.4, 3.469, 23.913], [10.243, 5.017, 18.897], [8.904, 2.095, 22.443], [6.445, 1.166, 13.608], [8.955, 5.958, 16.467], [1.901, 0.662, 23.971], [3.563, 3.672, 19.833], [6.57, 4.927, 16.007], [5.404, 8.722, 23.922], [5.404, 7.346, 22.452], [5.673, 10.221, 19.742], [1.969, 8.087, 20.129], [3.654, 10.011, 23.547], [1.899, 4.822, 20.343], [0.154, 10.013, 23.545], [9.397, 3.488, 14.446], [3.652, 0.976, 22.155], [8.903, 5.91, 23.973], [5.398, 5.908, 23.975], [7.157, 8.754, 21.97], [8.292, 5.109, 14.786], [0.152, 6.228, 22.153], [9.068, 0.944, 18.586], [2.469, 8.598, 17.156], [1.901, 5.909, 23.969], [3.652, 6.229, 22.153], [1.899, 3.469, 23.908], [7.152, 6.23, 22.16], [9.002, 10.09, 20.115], [3.646, 3.499, 21.958], [0.15, 4.758, 23.538], [6.02, 0.409, 15.41], [0.152, 8.749, 21.967], [10.374, 7.636, 18.029], [0.495, 3.386, 19.777], [3.649, 4.759, 23.539], [5.401, 2.095, 22.446], [8.941, 2.366, 20.221], [4.244, 5.534, 19.357], [7.154, 10.012, 23.551], [5.254, 2.414, 20.386], [1.901, 2.094, 22.439], [7.164, 8.868, 19.667], [1.906, 8.72, 23.917], [8.901, 3.471, 23.912], [0.148, 3.5, 21.954], [8.827, 6.27, 18.43], [5.677, 5.58, 17.974], [0.02, 8.746, 19.797], [7.344, 1.875, 18.181], [7.151, 3.503, 21.96], [7.153, 0.98, 22.162], [8.904, 8.721, 23.925], [7.35, 4.958, 19.109], [10.437, 2.312, 18.02], [7.151, 4.76, 23.544], [6.988, 3.106, 19.689], [4.048, 9.148, 20.038], [8.882, 7.492, 20.219], [8.907, 0.663, 23.972], [0.022, 7.366, 15.705], [2.019, 2.197, 20.373], [0.548, 10.168, 18.367], [4.195, 6.609, 16.92], [3.146, 0.004, 18.842], [3.661, 8.753, 21.965], [7.473, 5.719, 12.993], [8.904, 7.348, 22.453], [8.384, 1.102, 14.157], [2.289, 10.422, 14.305], [1.998, 6.163, 18.427], [5.424, 7.734, 20.299], [3.186, 10.433, 10.459], [8.792, 8.644, 15.301], [5.268, 3.554, 18.189], [1.229, 5.797, 16.191], [2.336, 3.648, 18.182], [7.01, 4.183, 11.777], [9.666, 6.491, 14.061], [1.349, 3.272, 16.217], [4.946, 1.278, 17.369], [10.232, 1.791, 12.378], [1.034, 8.736, 14.706], [7.881, 9.821, 17.932], [6.23, 3.154, 13.447], [7.002, 9.113, 16.177], [8.365, 8.006, 13.319], [4.982, 4.1, 14.978]]}, "structure_after_r2SCAN": {"cell_angstrom": [10.5, 10.5, 29.0], "elements": "O O O O O Si O Si O O O O Si O Si O Si O Si O O O O Si O Si Si Si O Si O O O Si O Si Si O Si Si O O Si O O Si O Si O O O O O O O Si Si O O O O Si O O O O O O Si O O Si O Hf O O O O Hf Hf O O Hf O O Hf O O Hf O Hf O O O O O Hf O Hf O O O O O O O Hf O O O Hf Hf Hf O O Hf O Hf Hf O O O Hf Hf Hf O O O O O O Hf Hf Hf O O Hf O O O O O O Hf O Nd Nd O O O O O O In O Nd Nd O O O O In In In", "tags": "00010111010101100110000000010110111000000010110111001100010111111011110112222121121122112121222212112222122121122112121222111122211211121111121211111111111111111111", "positions_angstrom": [[1.98, 3.914, 7.784], [7.871, 2.614, 7.902], [5.545, 5.747, 6.406], [4.622, 7.52, 9.65], [4.013, 0.08, 5.826], [4.019, 1.075, 11.332], [2.987, 3.856, 10.083], [5.483, 7.25, 13.623], [9.98, 6.447, 5.024], [0.982, 1.241, 14.638], [4.756, 4.007, 8.174], [2.701, 1.687, 12.169], [0.583, 4.335, 8.514], [6.756, 9.378, 9.956], [4.465, 6.556, 10.936], [0.914, 9.46, 8.764], [7.845, 2.907, 6.287], [3.136, 0.49, 16.18], [1.985, 0.143, 9.372], [8.814, 4.104, 5.766], [8.344, 1.584, 5.452], [6.611, 7.559, 8.083], [1.002, 4.284, 5.371], [5.262, 9.753, 6.442], [1.362, 9.98, 6.25], [8.335, 0.04, 5.974], [10.143, 5.045, 5.865], [1.232, 2.14, 11.571], [5.351, 8.254, 5.819], [4.542, 7.972, 16.208], [6.927, 7.886, 13.99], [2.798, 0.661, 8.078], [1.254, 3.772, 11.827], [8.05, 10.126, 10.688], [5.142, 5.688, 13.673], [9.176, 7.733, 5.663], [5.084, 4.227, 6.604], [10.095, 8.07, 6.96], [2.203, 3.553, 6.196], [0.196, 9.522, 7.315], [6.27, 3.27, 6.036], [4.989, 9.603, 8.029], [2.774, 10.03, 17.395], [9.394, 0.018, 7.229], [8.728, 0.794, 9.705], [4.521, 3.708, 9.737], [2.123, 1.965, 5.891], [1.986, 4.85, 10.858], [1.196, 1.354, 10.135], [5.632, 8.839, 17.012], [6.756, 10.362, 6.313], [8.835, 9.25, 5.045], [2.931, 6.104, 11.297], [5.254, 5.005, 10.612], [10.26, 2.956, 8.687], [2.582, 0.539, 6.479], [6.294, 7.138, 6.536], [9.008, 8.961, 11.28], [7.734, 7.048, 5.855], [5.14, 7.504, 12.041], [7.411, 0.474, 11.879], [10.105, 1.758, 13.964], [8.225, 3.35, 10.37], [4.343, 2.593, 15.36], [4.846, 0.523, 12.585], [10.331, 5.324, 7.467], [4.842, 2.241, 10.428], [0.853, 5.276, 9.803], [8.78, 2.37, 9.23], [4.484, 8.193, 14.583], [3.7, 4.014, 5.788], [5.75, 8.56, 9.021], [7.779, 7.276, 17.681], [2.715, 7.197, 21.996], [6.212, 0.514, 23.523], [0.964, 0.827, 21.697], [6.211, 3.321, 23.461], [10.993, 4.894, 18.509], [9.716, 1.947, 21.991], [6.778, 1.096, 13.573], [9.661, 5.803, 16.12], [2.712, 0.514, 23.518], [4.306, 3.614, 19.417], [7.185, 4.987, 15.742], [6.216, 8.574, 23.47], [6.216, 7.198, 22.0], [6.383, 10.055, 19.335], [2.742, 7.897, 19.671], [4.466, 9.863, 23.095], [2.645, 4.713, 19.968], [0.966, 9.865, 23.093], [9.976, 3.334, 14.416], [4.464, 0.828, 21.703], [9.715, 5.762, 23.521], [6.21, 5.76, 23.523], [7.969, 8.606, 21.518], [8.902, 4.99, 14.511], [0.964, 6.08, 21.701], [9.799, 0.846, 18.161], [3.1, 8.444, 16.872], [2.713, 5.761, 23.516], [4.464, 6.081, 21.701], [2.711, 3.321, 23.456], [7.964, 6.082, 21.708], [9.76, 9.973, 19.696], [4.458, 3.351, 21.506], [0.962, 4.61, 23.086], [6.421, 0.182, 15.295], [0.964, 8.601, 21.515], [11.122, 7.505, 17.619], [1.277, 3.254, 19.348], [4.46, 4.611, 23.087], [6.213, 1.947, 21.994], [9.714, 2.245, 19.782], [4.883, 5.518, 18.963], [7.966, 9.864, 23.099], [6.038, 2.273, 19.908], [2.713, 1.946, 21.987], [7.948, 8.793, 19.269], [2.718, 8.572, 23.465], [9.713, 3.323, 23.46], [0.959, 3.352, 21.502], [9.586, 6.15, 18.061], [6.398, 5.59, 17.69], [0.789, 8.621, 19.381], [8.052, 1.791, 17.786], [7.962, 3.355, 21.508], [7.965, 0.832, 21.71], [9.716, 8.573, 23.473], [8.066, 4.912, 18.759], [11.169, 2.199, 17.579], [7.963, 4.612, 23.092], [7.762, 3.034, 19.289], [4.813, 8.847, 19.515], [9.658, 7.375, 19.802], [9.719, 0.515, 23.52], [0.699, 7.164, 15.277], [2.818, 2.078, 19.921], [1.278, 10.075, 18.006], [4.797, 6.411, 16.521], [3.885, -0.131, 18.516], [4.473, 8.605, 21.513], [8.024, 5.694, 12.759], [9.716, 7.2, 22.001], [8.702, 1.058, 14.245], [2.805, 10.326, 14.05], [2.656, 5.993, 18.004], [6.291, 7.533, 19.841], [3.258, 10.39, 10.432], [9.4, 8.407, 14.922], [5.962, 3.536, 17.802], [1.898, 5.583, 15.77], [3.008, 3.571, 17.805], [7.098, 4.266, 11.717], [10.302, 6.276, 13.669], [2.022, 3.119, 15.853], [5.654, 1.128, 17.251], [10.433, 1.638, 12.347], [1.685, 8.509, 14.269], [8.593, 9.758, 17.527], [6.652, 3.096, 13.369], [7.643, 8.917, 15.879], [8.894, 7.785, 12.962], [5.486, 4.145, 14.931]]}, "notes_on_the_results": {"known_limit": "Where our DFT code holds a lanthanide's 4f shell in the core, it uses pslibrary's PAW files with an added f projector. That projector was set by agreement with VASP, so a repeat in VASP isn't wholly independent. "}, "run_times": ["melt and quench of 2 cells with the learned potential PET-MAD, 64 runs (164 atoms): 2,757 to 4,960 s each on 4 vCPUs (AMD EPYC, Intel Xeon).", "r²SCAN relaxation in our DFT code, 127 runs (164 atoms): 118 to 1,465 s each on 16 vCPUs (AMD EPYC, Intel Xeon).", "HSE06 single point in our DFT code, 4 runs (164 atoms): 840 to 1,235 s each on 16 vCPUs (Intel Xeon)."]}